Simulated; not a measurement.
{"formula": "KPu(AsO4)2", "space_group": "C2/m", "property": "relaxed structure and formation energy", "method": {"name": "r²SCAN", "program": "dft", "known_error": "On compounds of Pa to Cm in our tests, with or without rVV10, it missed over 50 measured formation enthalpies by 0.07 to 0.08 eV per atom and 147 volumes by 2.2% on average."}, "notes": ["A learned potential took the relaxation's first steps, and DFT finished it. No distortion of lower symmetry was looked for, except any that an order of spins or orbitals brings, so the crystal may be unstable against one.", "The values with spin–orbit coupling rest on a further run, with no atom moved and the spins started along c. All the others leave it out. With Pa to Cm we haven't tested the coupling's effect on the formation energy against measurement, and it can differ much between functionals and between programs.", "The hull is built from a list of measured and predicted phases of these elements, in the same method. Most of those were relaxed by a learned potential and then loosely by DFT, which in a few left the potential's cell as it was.", "In our tests the cohesive energies of Th to Cm missed by up to 1 eV per atom.", "The density takes Pu's mass number as 244.", "A label such as O1 counts that element's sites, in the structure's order.", "Our list of phases has no other structure of this formula, so none was compared.", "A partly filled 5f shell has several states in r²SCAN, and a calculation can end in one that is up to 0.1 eV per atom above the lowest, with another gap and another ranking of the magnetic orders. An order of the 5f electrons can distort a crystal far more here than it really does: in our tests it strained a cubic one by 3.5%.", "The moments on plutonium are the spins alone, without the orbital moment, which opposes the spin and is usually as large or larger. The real moments on plutonium, and their order, may be quite different, or they may vanish.", "Plutonium has no stable isotope, so this crystal is radioactive.", "r²SCAN can choose the wrong magnetic order, or give one to a crystal that really has none."], "caution": "Some of these results are doubtful; see the notes after them.", "values": {"formation_energy_eV_per_atom": -1.898, "energy_above_hull_meV_per_atom": 89, "cohesive_energy_eV_per_atom": 4.61, "band_gap_eV": 0.88, "gap_is_direct": false, "least_direct_gap_eV": 1.02, "density_g_per_cm3": 4.17, "volume_Å3_per_atom": 18.64, "magnetic_order": "ferromagnetic", "kind_of_order_is_decided_in_this_method": false, "net_moment_μB_per_formula_unit": 3.0, "formation_energy_with_spin_orbit_eV_per_atom": -1.925, "band_gap_with_spin_orbit_eV": 0.81, "dimensions_of_bonding": 3, "is_polar": false, "nearest_neighbours_Å": {"As–O": 1.63, "Pu–O": 2.11, "K–O": 2.8}, "neighbours": {"K": "8 O (2 at 2.80, 4 at 3.23 and 2 at 3.39 Å, the nearest two 180° apart) [4 more O at 3.71 Å]", "Pu": "6 O (4 at 2.11 and 2 at 2.16 Å) [PuO₆ octahedron, angles 87 to 93°]", "As": "4 O (1 at 1.63, 2 at 1.71 and 1 at 1.72 Å) [AsO₄ tetrahedron, angles 105 to 115°]", "O1": "1 As at 1.72 Å, 1 Pu at 2.16 Å and 1 K at 2.80 Å", "O2": "1 As at 1.63 Å and 3 K (2 at 3.23 and 1 at 3.39 Å)", "O3": "1 As at 1.71 Å and 1 Pu at 2.11 Å"}, "shortest_distances_of_other_pairs_Å": {"K–As": 3.71}, "lowest_mixture_of_other_formulas": [{"formula": "PuAs2O7", "space_group": "P2_1/c", "share_of_atoms": 0.417, "formation_energy_eV_per_atom": -1.961, "structure_is_by_analogy": true}, {"formula": "KPuO2(AsO4)", "space_group": "P-1", "share_of_atoms": 0.375, "formation_energy_eV_per_atom": -2.191, "structure_is_by_analogy": true}, {"formula": "KAsO3", "space_group": "Pbcn", "share_of_atoms": 0.208, "formation_energy_eV_per_atom": -1.671, "structure_is_from": "the Materials Project"}], "energy_above_that_mixture_meV_per_atom": 89}, "structure": {"cell": {"a": 9.526, "b": 5.602, "c": 8.387, "beta": 92.07}, "sites": [["K", "2a", 0, 0, 0], ["Pu", "2c", 0, 0, 0.5], ["As", "4i", 0.3151, 0, 0.2731], ["O", "4i", 0.137, 0, 0.3008], ["O", "4i", 0.3505, 0, 0.0848], ["O", "8j", 0.1237, 0.258, 0.6221]], "relaxed_in": "r²SCAN", "before_relaxation": {"source": "a calculated one from the Alexandria database", "space_group": "P-3m1", "cell": {"a": 5.724, "c": 7.857}, "sites": [["K", "1a", 0, 0, 0], ["Pu", "1b", 0, 0, 0.5], ["As", "2d", "1/3", "2/3", 0.2506], ["O", "2d", "1/3", "2/3", 0.0395], ["O", "6i", 0.1706, 0.8294, 0.3348]]}}, "notes_on_the_results": {"notes": ["A run with spin–orbit coupling can settle in several states, so it was started both afresh and from the saved density of a run without the coupling. The start from the density gives the values with the coupling, since it ended 27 meV per Pu atom below the fresh start, which had a gap of 0.93 eV. These starts can't rule out a still lower state. Each run that read the density was on the DFT code, and its time includes a repeat of the run that saved it.", "The crystal's relaxation began in space group P-3m1 with 12 atoms in the primitive cell, and didn't keep that symmetry.", "Through its 6 O, Pu shares corners with 6 As. Through its 4 O, As shares corners with 3 Pu. That count leaves out K.", "The formation energy is relative to bcc K, distorted δ-Pu (not its usual form, antiferromagnetic in r²SCAN, unlike the real metal), black As (not its usual form) and O₂ molecules.", "The magnetic order is undecided, since an order that lay near or below parallel spins in rougher runs has no final run on this structure.", "The band gap is indirect, from Γ to the zone-boundary point k = (0.5, 0.5, 0). Both edges of the gap belong to the majority spin. The least direct gap within one spin lies at Γ. r²SCAN puts the filled 5f levels of plutonium too high and the empty ones too low, so the real gap may be much wider than r²SCAN's, as it was by 1.5 to 2 eV in our tests of three dioxides. Here k is in the reciprocal axes of the conventional cell."]}, "run_times": {"relaxation_and_ground_state": ["The learned potential PET-OMat, first guess at the structure, which DFT may not use (12 atoms): 9 s on 4 vCPUs (AMD EPYC).", "r²SCAN single point, 4 runs (12 atoms): from 13 s (144 k-points, light settings) to 45 s (48 k-points, spin-polarised) on 4 vCPUs (Intel Xeon), summing to 2.2 min.", "r²SCAN single point, 22 runs (spin-polarised): from 12 s (24 atoms, 72 k-points, light settings) to 3.3 min (24 atoms, 144 k-points) on 16 vCPUs, summing to 19 min.", "r²SCAN relaxation, 8 runs (spin-polarised): from 44 s (12 atoms, 240 k-points, 4 steps) to 10 min (24 atoms, 45 k-points, 24 steps) on 16 vCPUs (Intel Xeon), summing to 24 min.", "r²SCAN single point with band energies, 2 runs (12 atoms, 180 k-points, spin-polarised): 55 s (bands at 67 k-points) and 64 s (bands at 180 k-points) on 16 vCPUs (Intel Xeon).", "r²SCAN single point with band energies (12 atoms, 63 k-points, bands at 15 k-points, spin-polarised): 53 s on 4 vCPUs (Intel Xeon).", "r²SCAN+SOC single point with band energies (12 atoms, 63 k-points, bands at 15 k-points): 66 s on 16 vCPUs (Intel Xeon).", "r²SCAN+SOC single point with band energies (12 atoms, 63 k-points, bands at 15 k-points): 4.8 min on 4 vCPUs (Intel Xeon).", "Together these used 13 vCPU-hours."]}}